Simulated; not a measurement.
{"material": "amorphous SiO₂/largely crystalline HfO₂ with an oxide layer of 50% Sm and 50% Te", "family": "dipole layers between amorphous silica and largely crystalline hafnia", "design": {"dopant": "Sm", "codopant": "Te", "share": 50}, "added_cations_1e14_per_cm2": {"Sm": 3.63, "Te": 3.63}, "method": "Learned potentials made this structure. NEP89 quenched the two films, and PET-MAD relaxed them, and then, with every mass set to 25 u, melted the middle of the stack at 5000 K, held it at 3200 K for 4.5 ps, cooled it to 1400 K in 9 ps and then to 100 K, and relaxed it. r²SCAN in our DFT code at 500 eV (PAW, Γ point, dipole correction) then relaxed it for up to 12 steps, towards 0.12 eV/Å. Atoms tagged 0 stayed where the potentials put them, and those tagged 2 moved as one body. The undoped stacks' and crystalline oxides' values were calculated beforehand in our DFT code, with the same PAW files. A threshold shift is the vacuum step of a blank, which is the same stack with a layer of HfO₂, less this stack's. The learned potential is poor for open 4f shells, so it melted Y in place of Sm, and only the DFT relaxation tells the two apart. There Sm is trivalent, with its 4f electrons held in the core, so their levels are left out of the gap.", "check_against_measurements": "This method missed its check: for six elements, differences between mean shifts were 0.32 V off, where 0.25 was allowed and predicting no change gives 0.44. That supports a large change's direction, and not its size. The other quantities are unchecked. No measured shift was compared for Sm. No measured shift was compared for Te.", "limits": "There is no silicon channel, gate metal or fixed charge, and the layer was put at the interface by hand. The potentials have no explicit long-range electrostatics. PET-MAD's energies favour large dipoles more than r²SCAN's do, so it probably exaggerates differences between layers. The slab's free faces can set its gap. The melt's height is fixed by an assumed volume for each oxide, which the added thickness mostly repeats.", "note": "This is one small glass. Its step scatters from glass to glass by 0.6 to 1.2 V, depending on the layer, so only the mean of many is a prediction. A state's shares are as our DFT code divides it among the atoms, and another division would give other shares.", "caution": "Some of these results are doubtful; see the notes after them.", "zero_of_the_shifts": "The blank only adds HfO₂ to HfO₂, which should shift nothing, yet its vacuum step lies 0.26 ± 0.05 V from that of the stack with no layer, for an unknown cause. So the zero of these shifts is unsure by about that much, and those from the blank were mostly more negative than the measured ones.", "threshold_shift_of_all_cells_V": {"mean": -0.492, "standard_error": 0.078, "cells": 128, "mean_from_the_stack_with_no_layer": -0.228}, "r2SCAN": {"vacuum_step_hafnia_less_silica_eV": -2.384, "slab_gap_eV": 3.693, "highest_filled_state_shares": {"Si": 0.03, "O": 0.95, "Hf": 0.0, "Te": 0.01, "Sm": 0.01}, "lowest_empty_state_shares": {"Si": 0.0, "O": 0.46, "Hf": 0.08, "Te": 0.43, "Sm": 0.02}, "threshold_shift_V": -0.018, "largest_force_left_eV_per_angstrom": 0.091, "dopants": {"Sm": {"effective_coordination_number": 5.25, "oxygen_bond_angstrom": 2.301, "share_of_its_oxygens_on_Si": 0.35, "share_of_its_oxygens_on_Hf": 0.35}, "Te": {"effective_coordination_number": 3.02, "oxygen_bond_angstrom": 1.898, "share_of_its_oxygens_on_Si": 0.08, "share_of_its_oxygens_on_Hf": 0.54}}, "Si_O_Si_bridges": 45, "oxygens_on_one_Si": 6, "O_O_bonds": 0}, "structure_from_the_learned_potentials": {"cell_angstrom": [10.5, 10.5, 30.0], "elements": "Si O O O O O Si Si Si O O Si O O O O Si O Si O O Si Si O O O Si O O Si O O Si Si O Si O Si O O Si Si Si O O O O O Si O O O O O O O O O Si O O O Si O Si O Si O O O Si O Hf Hf Hf O O O O O O O O O O O O Hf Hf Hf O O Hf Hf Hf O Hf Hf O Hf Hf O O O O O Hf O O O Hf Hf O Hf O O O Hf O Hf O O O O O O O O Hf O O O O O O Hf Hf Hf O Hf O O O O O Te O O O O O Te O Sm Sm O O O Te O Sm Sm O Te O O", "tags": "1110001011101001010110000001010001111000110010010101001010110110100101012222112221122111111211222121212111221111211122122111122222122121222111221111111111111111111111", "positions_angstrom": [[8.73, 5.592, 11.621], [8.908, 5.196, 10.042], [6.284, 9.069, 10.316], [1.648, 9.165, 5.779], [3.771, 7.743, 5.401], [7.476, 1.032, 6.042], [3.092, 5.664, 13.095], [8.667, 5.42, 8.456], [5.698, 5.27, 11.936], [0.992, 0.419, 13.171], [5.424, 3.839, 11.185], [5.131, 8.196, 6.188], [4.745, 8.641, 15.723], [7.151, 5.95, 8.336], [3.136, 3.356, 7.345], [5.471, 6.678, 11.113], [9.757, 3.975, 6.433], [7.27, 5.203, 12.264], [4.71, 3.02, 7.317], [1.467, 9.005, 11.353], [1.751, 4.237, 9.571], [0.182, 9.459, 6.395], [2.316, 7.725, 6.098], [6.136, 0.165, 8.065], [9.752, 8.157, 6.058], [8.655, 4.036, 7.622], [6.038, 0.501, 6.505], [9.456, 9.958, 11.981], [9.465, 2.635, 5.628], [2.131, 3.594, 11.022], [4.958, 1.707, 6.379], [1.26, 6.576, 5.678], [10.224, 6.617, 6.243], [5.568, 8.272, 11.573], [4.156, 9.074, 11.746], [4.806, 2.547, 10.417], [7.384, 0.201, 13.054], [5.891, 5.716, 7.347], [1.317, 1.88, 8.646], [0.708, 3.971, 7.15], [6.379, 0.099, 9.726], [2.845, 8.191, 11.431], [0.189, 0.71, 8.805], [9.818, 6.382, 7.814], [9.015, 2.141, 12.196], [0.458, 9.828, 7.971], [9.933, 0.17, 5.68], [5.367, 1.042, 10.597], [9.016, 1.282, 6.396], [2.743, 7.185, 12.685], [6.062, 6.858, 6.173], [0.307, 0.566, 10.382], [9.345, 1.273, 8.016], [4.539, 5.926, 8.238], [3.225, 7.516, 10.004], [2.402, 7.455, 7.708], [9.728, 4.693, 12.526], [9.585, 5.311, 5.505], [0.57, 10.274, 11.775], [2.769, 4.837, 11.762], [4.741, 8.423, 7.759], [6.249, 8.244, 13.028], [10.139, 3.166, 12.78], [5.104, 2.772, 8.861], [8.322, 0.719, 11.87], [5.697, 9.625, 5.682], [1.774, 3.389, 8.215], [0.964, 2.931, 11.882], [5.662, 4.224, 6.747], [4.724, 5.388, 13.265], [3.788, 7.325, 8.515], [7.818, 0.65, 10.309], [4.428, 4.447, 24.159], [7.928, 9.7, 24.177], [6.177, 1.783, 23.062], [7.928, 0.668, 22.785], [6.144, 7.275, 20.97], [9.913, 5.134, 16.791], [6.179, 8.405, 24.546], [4.428, 3.194, 22.574], [7.931, 8.449, 22.592], [1.115, 4.777, 18.78], [3.701, 4.062, 16.263], [6.175, 5.595, 24.592], [6.174, 0.349, 24.598], [1.022, 2.106, 18.933], [6.109, 1.927, 20.882], [2.611, 6.161, 19.11], [4.614, 8.499, 20.463], [9.746, 5.758, 18.951], [4.792, 0.763, 14.634], [4.428, 0.667, 22.777], [3.182, 8.484, 16.882], [1.035, 3.469, 20.46], [4.427, 9.702, 24.174], [0.927, 0.668, 22.778], [0.927, 4.449, 24.164], [7.915, 3.253, 20.421], [4.43, 8.447, 22.59], [6.011, 0.776, 19.113], [7.926, 4.447, 24.162], [2.694, 2.114, 20.939], [2.677, 0.351, 24.595], [3.174, 10.469, 17.49], [7.896, 1.561, 19.095], [6.109, 3.484, 16.919], [2.679, 7.037, 23.071], [9.674, 3.155, 24.537], [9.356, 9.619, 20.147], [2.792, 4.671, 20.636], [4.555, 3.559, 20.446], [0.669, 8.501, 20.525], [9.68, 8.408, 24.547], [7.906, 8.158, 20.332], [9.768, 1.973, 20.884], [1.386, 8.952, 15.982], [7.928, 5.923, 22.779], [9.677, 1.786, 23.066], [2.652, 7.513, 20.852], [9.679, 7.038, 23.072], [2.679, 5.596, 24.592], [0.796, 7.329, 18.899], [5.976, 0.413, 17.041], [9.667, 7.133, 20.948], [4.394, 2.189, 18.788], [2.679, 3.156, 24.53], [0.923, 3.195, 22.58], [9.678, 0.351, 24.599], [2.678, 1.784, 23.06], [7.927, 3.196, 22.577], [9.672, 4.497, 20.534], [9.677, 5.596, 24.592], [0.929, 5.92, 22.778], [4.23, 10.407, 20.128], [0.928, 8.446, 22.59], [9.855, 0.858, 19.099], [0.927, 9.702, 24.173], [6.178, 7.038, 23.07], [6.176, 3.153, 24.531], [2.71, 0.907, 19.234], [8.31, 7.142, 18.689], [9.984, 10.152, 17.398], [4.429, 5.92, 22.773], [2.678, 8.408, 24.544], [2.172, 5.262, 14.313], [5.092, 5.07, 16.962], [6.325, 4.413, 20.502], [9.618, 2.17, 17.028], [2.65, 6.485, 17.052], [8.299, 4.2, 18.482], [2.022, 2.14, 15.972], [10.172, 8.444, 16.619], [9.045, 7.117, 11.887], [8.322, 8.558, 13.193], [4.123, 1.872, 16.407], [3.934, 7.894, 18.691], [6.465, 9.424, 19.65], [4.378, 5.013, 18.743], [8.589, 3.689, 16.648], [1.236, 10.182, 19.707], [0.462, 0.973, 15.19], [1.484, 4.307, 15.989], [9.312, 9.07, 15.095], [6.0, 10.015, 15.224], [3.243, 2.444, 10.787], [10.367, 2.965, 14.387]]}, "structure_after_r2SCAN": {"cell_angstrom": [10.5, 10.5, 30.0], "elements": "Si O O O O O Si Si Si O O Si O O O O Si O Si O O Si Si O O O Si O O Si O O Si Si O Si O Si O O Si Si Si O O O O O Si O O O O O O O O O Si O O O Si O Si O Si O O O Si O Hf Hf Hf O O O O O O O O O O O O Hf Hf Hf O O Hf Hf Hf O Hf Hf O Hf Hf O O O O O Hf O O O Hf Hf O Hf O O O Hf O Hf O O O O O O O O Hf O O O O O O Hf Hf Hf O Hf O O O O O Te O O O O O Te O Sm Sm O O O Te O Sm Sm O Te O O", "tags": "1110001011101001010110000001010001111000110010010101001010110110100101012222112221122111111211222121212111221111211122122111122222122121222111221111111111111111111111", "positions_angstrom": [[8.872, 5.469, 11.582], [8.894, 5.042, 10.022], [6.325, 9.099, 10.324], [1.648, 9.165, 5.779], [3.771, 7.743, 5.401], [7.476, 1.032, 6.042], [3.166, 5.667, 13.067], [8.667, 5.42, 8.456], [5.785, 5.348, 11.899], [1.144, 0.288, 13.03], [5.612, 3.898, 11.157], [5.131, 8.196, 6.188], [4.991, 7.894, 15.573], [7.151, 5.95, 8.336], [3.136, 3.356, 7.345], [5.512, 6.733, 11.058], [9.757, 3.975, 6.433], [7.361, 5.47, 12.291], [4.71, 3.02, 7.317], [1.447, 8.869, 11.214], [1.791, 4.222, 9.576], [0.182, 9.459, 6.395], [2.316, 7.725, 6.098], [6.136, 0.165, 8.065], [9.752, 8.157, 6.058], [8.655, 4.036, 7.622], [6.038, 0.501, 6.505], [9.53, 9.798, 11.928], [9.465, 2.635, 5.628], [2.214, 3.609, 11.018], [4.958, 1.707, 6.379], [1.26, 6.576, 5.678], [10.224, 6.617, 6.243], [5.523, 8.322, 11.516], [4.118, 9.117, 11.639], [4.923, 2.6, 10.43], [7.442, -0.012, 12.989], [5.891, 5.716, 7.347], [1.317, 1.88, 8.646], [0.708, 3.971, 7.15], [6.444, 0.125, 9.708], [2.851, 8.141, 11.395], [0.189, 0.71, 8.805], [9.818, 6.382, 7.814], [9.115, 1.941, 12.255], [0.458, 9.828, 7.971], [9.933, 0.17, 5.68], [5.511, 1.106, 10.624], [9.016, 1.282, 6.396], [2.836, 7.213, 12.712], [6.062, 6.858, 6.173], [0.315, 0.544, 10.373], [9.345, 1.273, 8.016], [4.539, 5.926, 8.238], [3.254, 7.422, 10.013], [2.402, 7.455, 7.708], [9.653, 4.466, 12.579], [9.585, 5.311, 5.505], [0.622, 10.156, 11.679], [2.818, 4.898, 11.708], [4.741, 8.423, 7.759], [6.151, 8.214, 13.025], [10.239, 2.985, 12.789], [5.104, 2.772, 8.861], [8.396, 0.555, 11.853], [5.697, 9.625, 5.682], [1.774, 3.389, 8.215], [1.046, 2.907, 11.849], [5.662, 4.224, 6.747], [4.803, 5.41, 13.213], [3.788, 7.325, 8.515], [7.92, 0.579, 10.281], [4.629, 3.769, 23.959], [8.129, 9.022, 23.977], [6.379, 1.105, 22.862], [8.129, -0.01, 22.585], [6.344, 6.61, 20.78], [10.059, 4.637, 16.67], [6.38, 7.727, 24.347], [4.63, 2.516, 22.374], [8.133, 7.771, 22.392], [1.304, 4.142, 18.62], [4.066, 3.635, 15.789], [6.377, 4.916, 24.392], [6.376, -0.33, 24.398], [1.182, 1.45, 18.739], [6.301, 1.265, 20.687], [2.824, 5.507, 18.968], [4.83, 7.872, 20.272], [9.93, 5.122, 18.803], [4.816, -0.027, 14.443], [4.629, -0.011, 22.577], [3.412, 7.824, 16.713], [1.228, 2.802, 20.266], [4.628, 9.023, 23.974], [1.128, -0.01, 22.578], [1.129, 3.77, 23.965], [8.095, 2.591, 20.209], [4.631, 7.769, 22.391], [6.199, 0.106, 18.883], [8.127, 3.769, 23.963], [2.892, 1.443, 20.732], [2.879, -0.327, 24.395], [3.326, 9.783, 17.272], [8.1, 0.881, 18.922], [6.324, 2.911, 16.779], [2.88, 6.359, 22.872], [9.875, 2.477, 24.338], [9.567, 8.934, 19.948], [2.991, 4.002, 20.468], [4.74, 2.868, 20.244], [0.878, 7.838, 20.325], [9.882, 7.729, 24.348], [8.093, 7.493, 20.139], [9.966, 1.295, 20.719], [1.622, 8.202, 15.785], [8.13, 5.244, 22.579], [9.878, 1.108, 22.866], [2.852, 6.844, 20.675], [9.88, 6.36, 22.873], [2.881, 4.918, 24.392], [1.003, 6.693, 18.694], [6.122, -0.226, 16.872], [9.871, 6.456, 20.75], [4.586, 1.532, 18.587], [2.88, 2.478, 24.33], [1.124, 2.517, 22.381], [9.88, -0.328, 24.399], [2.879, 1.106, 22.861], [8.128, 2.517, 22.377], [9.863, 3.81, 20.363], [9.879, 4.918, 24.393], [1.13, 5.242, 22.578], [4.416, 9.756, 19.889], [1.129, 7.768, 22.391], [10.044, 0.182, 18.97], [1.129, 9.024, 23.973], [6.38, 6.36, 22.871], [6.378, 2.475, 24.332], [2.891, 0.263, 18.981], [8.483, 6.486, 18.516], [10.32, 9.582, 17.221], [4.63, 5.242, 22.574], [2.879, 7.73, 24.345], [2.254, 5.202, 14.258], [5.344, 4.515, 16.789], [6.502, 3.742, 20.288], [9.714, 1.64, 16.792], [2.89, 5.821, 16.931], [8.499, 3.568, 18.304], [2.242, 1.69, 15.962], [10.378, 7.901, 16.374], [9.464, 6.931, 11.738], [8.425, 8.235, 13.044], [4.412, 1.359, 16.15], [4.158, 7.224, 18.527], [6.662, 8.767, 19.477], [4.507, 4.285, 18.5], [8.761, 3.194, 16.428], [1.458, 9.546, 19.599], [0.611, 0.55, 15.146], [1.72, 3.93, 15.89], [9.642, 8.701, 14.868], [6.12, 9.321, 14.971], [3.378, 2.501, 10.863], [10.557, 2.733, 14.37]]}, "notes_on_the_results": {"known_limit": "Where our DFT code holds a lanthanide's 4f shell in the core, it uses pslibrary's PAW files with an added f projector. That projector was set by agreement with VASP, so a repeat in VASP isn't wholly independent. "}, "run_times": ["melt and quench of 2 cells with the learned potential PET-MAD, 64 runs (166 atoms): 2,149 to 7,914 s each on 4 vCPUs (AMD EPYC, Intel Xeon).", "r²SCAN relaxation in our DFT code, 128 runs (166 atoms): 129 to 959 s each on 16 vCPUs (AMD EPYC, Intel Xeon).", "HSE06 single point in our DFT code, 4 runs (166 atoms): 522 to 1,186 s each on 16 vCPUs (AMD EPYC, Intel Xeon)."]}